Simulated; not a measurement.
{"formula": "V2Si2O7", "space_group": "P-1", "property": "lattice thermal conductivity", "of": {"temperature_K": 300}, "method": {"name": "the phonons' Boltzmann equation with three-phonon, four-phonon and isotope scattering but none by spins, and wave-like tunnelling between branches, on forces from r²SCAN+U", "program": "The DFT code, phono3py 4.13 and FourPhonon 1.3, with our own scripts for the force constants", "known_error": "In our test of r²SCAN near 300 K on 44 crystals that are bonded in three dimensions, it lay typically 13% above single crystals' measured values and 50% above polycrystals', and one in ten was off by a factor of 2. None of those was a metal or a magnet, or held hydrogen."}, "notes": ["The crystal is taken as perfectly ordered, and any mixing of its elements on one kind of site, as in a solid solution, would usually lower the conductivity, and greatly if their masses differ widely.", "The conductivity is a mean over directions, for the perfect lattice as it is at 0 K, whether or not that survives to this temperature.", "The force constants were fitted to the forces in 70 randomly displaced supercells, with Born charges found by perturbation theory with PBEsol+U, on the crystal as relaxed in that, with a U of 2.4 eV on V.", "The forces are those of the antiferromagnetic state that was calculated, at 0 K. Heat that the spins carry is left out, and so is their scattering of phonons. That scattering would lower the lattice's part, above all where the spins are disordered. In our test at 300 K, MnF₂, MnO and MnTe, and NiO and Fe₂O₃ with a U, came out at 0.7 to 1.4 times their measured conductivities, but Cr₂O₃ at 3.4 times.", "The strongest bonds set the cubic forces' share, which says little of a loosely held atom.", "The carriers' medians are weighted by the heat that each mode carries, and that of the free path needn't be the product of the other two. These medians follow whichever modes still carry the heat, so more scattering can raise them.", "Branches are counted from the lowest at each wavevector.", "The phonons' mesh has 891 wavevectors, and a listed mode's share of the heat is that of all its equivalent wavevectors together. The modes nearest Γ also stand for the longer waves that the mesh misses, so their shares, and those of the lowest frequencies, depend on the mesh. The four-phonon rates are sampled at random, so the lifetime and share of a mode that is scattered mostly that way can be far off.", "Tunnelling between branches is in the conductivity, and is left out of the shares of the heat and of the medians.", "The grains' walls are taken to scatter every phonon. The values by axis within one grain have the bulk crystal's tunnelling.", "An element's sites are numbered in the order in which the structure lists them.", "The heat capacity and the diffusivity too are the vibrations' alone.", "Wavevectors q are in the reciprocal axes of the conventional cell.", "The remaining notes are on the crystal's structure and ground state.", "In our tests on oxides, the gap in r²SCAN with a U missed measured ones by 0.5 eV on average, and was about as often too wide as too narrow.", "r²SCAN+U can choose the wrong magnetic order, or give one to a crystal that really has none."], "caution": "The crystal's structure or ground state is in some doubt; see the notes after the results.", "values": {"conductivity_W_per_m_K": 7.4, "conductivity_by_axis_W_per_m_K": {"a": 7.4, "b": 7.3, "c": 7.5}, "isotopically_pure_conductivity_W_per_m_K": 7.4, "conductivity_in_100_nm_grains_W_per_m_K": 5.1, "conductivity_by_axis_within_one_100_nm_grain_W_per_m_K": {"a": 5.2, "b": 5.2, "c": 4.9}, "frequency_below_which_heat_is_carried_in_100_nm_grains_cm-1": {"50%": 128, "90%": 377}, "percent_of_heat_by_the_lowest_three_branches_in_100_nm_grains": 55, "lattice_thermal_diffusivity_mm2_per_s": 2.9, "isochoric_heat_capacity_MJ_per_m3_K": 2.52, "heat_carriers": {"median_free_path_nm": 28, "median_speed_km_per_s": 4.1, "median_lifetime_ps": 5.8, "percent_of_heat_capacity_that_carries_half_the_heat": 0.81}, "frequency_below_which_heat_is_carried_cm-1": {"50%": 86, "90%": 315}, "percent_of_heat_by_frequency_cm-1": {"0 to 50": 25, "50 to 100": 31, "100 to 150": 13, "150 to 200": 9, "200 to 250": 7, "250 to 300": 4, "300 to 350": 3, "350 to 400": 2, "400 to 450": 1, "450 to 500": 1, "over 500": 4}, "percent_of_heat_by_branch": {"1": 30, "2": 27, "3": 12, "4": 4, "5": 4, "6": 4, "7 to 33": 20}, "modes_that_carry_the_most_heat": [{"branch": 2, "at": "q = (1/11, 0, 0)", "equivalent_wavevectors": 2, "frequency_cm-1": 35, "speed_km_per_s": 5.2, "lifetime_ps": 66, "percent_of_heat": 3.4}, {"branch": 1, "at": "q = (0, 0, 1/9)", "equivalent_wavevectors": 2, "frequency_cm-1": 31, "speed_km_per_s": 4.2, "lifetime_ps": 85, "percent_of_heat": 3.1}, {"branch": 3, "at": "q = (1/11, 0, 0)", "equivalent_wavevectors": 2, "frequency_cm-1": 57, "speed_km_per_s": 8.3, "lifetime_ps": 22, "percent_of_heat": 2.8}, {"branch": 2, "at": "q = (0, 1/9, −1/9)", "equivalent_wavevectors": 2, "frequency_cm-1": 49, "speed_km_per_s": 5.5, "lifetime_ps": 34, "percent_of_heat": 2.2}, {"branch": 1, "at": "q = (1/11, 0, −1/9)", "equivalent_wavevectors": 2, "frequency_cm-1": 38, "speed_km_per_s": 4.6, "lifetime_ps": 55, "percent_of_heat": 2.2}, {"branch": 1, "at": "q = (1/11, −1/9, 1/9)", "equivalent_wavevectors": 2, "frequency_cm-1": 42, "speed_km_per_s": 4.3, "lifetime_ps": 61, "percent_of_heat": 1.9}, {"branch": 1, "at": "q = (0, 1/9, −1/9)", "equivalent_wavevectors": 2, "frequency_cm-1": 40, "speed_km_per_s": 4.5, "lifetime_ps": 39, "percent_of_heat": 1.7}, {"branch": 1, "at": "q = (0, 1/9, 0)", "equivalent_wavevectors": 2, "frequency_cm-1": 30, "speed_km_per_s": 4.0, "lifetime_ps": 48, "percent_of_heat": 1.6}], "heat_capacity_weighted_anharmonic_linewidth_percent_of_frequency": 2.2, "cubic_forces_at_classical_thermal_displacements_percent_of_harmonic": 13, "four_phonon_percent_of_heat_carrying_phonons_scattering": 16, "tunnelling_percent_of_conductivity": 6}, "structure": {"cell": {"a": 4.639, "b": 5.112, "c": 5.32, "alpha": 105.67, "beta": 96.41, "gamma": 97.98}, "sites": [["V", "2i", 0.4905, 0.3236, 0.6914], ["Si", "2i", 0.095, 0.7724, 0.7707], ["O", "1a", 0, 0, 0], ["O", "2i", 0.2252, 0.4027, 0.3922], ["O", "2i", 0.2888, 0.9319, 0.6031], ["O", "2i", 0.2901, 0.5921, 0.9131]], "relaxed_in": "r²SCAN+U (U = 1 eV on V)", "starting_structure": "a calculated one from the Alexandria database"}, "ground_state": {"method": "r²SCAN+U", "program": "dft", "energy_above_hull_meV_per_atom": 44, "magnetic_order": "antiferromagnetic"}, "notes_on_the_results": {"notes": ["The conductivity would be 27% higher without four-phonon scattering, and unchanged in the relaxation-time approximation.", "Our own correction for the longest sound waves, which phono3py's mesh samples poorly, gives 13% of the conductivity.", "Tunnelling isn't calculated again for the mean values without four-phonon scattering, with one isotope of each element and in grains, but is held at 0.42 W/(m K).", "By the fitted force constants, the lowest optical mode at Γ is 117 cm⁻¹, with 80% of its kinetic energy on O (55% on O1 and 14% on O3) and 13% on V; and the lowest mode of the waves that double the cell, at q = (1/2, 1/2, 1/2), is 88 cm⁻¹, with 72% of its kinetic energy on O (45% on O1 and 17% on O3), 17% on V and 10% on Si.", "A separate calculation of its harmonic spectrum, by frozen waves, found no imaginary mode at its own wavevectors.", "The remaining notes are on the crystal's structure and ground state.", "Learned potentials relaxed some other structures of this formula and put them higher, and DFT didn't calculate them, so one may still be lower."]}, "run_times": {"this_property": ["Drawing of randomly displaced supercells: 3 s on 4 vCPUs (AMD EPYC).", "r²SCAN+U single point, 74 runs (spin-polarised): from 36 s (66 atoms, 12 k-points) to 3.0 min (110 atoms, 8 k-points) on 16 vCPUs (AMD EPYC), summing to 1.7 h.", "PBEsol+U single point, 3 runs (22 atoms, spin-polarised): from 8 s (50 k-points) to 22 s (168 k-points) on 16 vCPUs (AMD EPYC), summing to 39 s.", "PBEsol+U single point, 2 runs (22 atoms, 24 k-points, spin-polarised, light settings): 8 to 11 s each on 4 vCPUs (AMD EPYC).", "PBEsol+U search for the lowest filling of the orbitals, 2 runs (22 atoms, spin-polarised, light settings): 5 s (16 k-points) and 35 s (12 k-points) on 4 vCPUs (AMD EPYC).", "PBEsol+U relaxation (22 atoms, 50 k-points, spin-polarised, 9 steps): 15 s on 16 vCPUs (AMD EPYC).", "PBEsol+U single point with band energies, 2 runs (22 atoms, 168 k-points, spin-polarised): 16 s (bands at 14 k-points) and 30 s (bands at 139 k-points) on 16 vCPUs (AMD EPYC).", "PBEsol+U DFPT permittivity and Born charges with their ground state (22 atoms, 72 k-points, 96-point k-mesh for the field's response in a reduced basis, spin-polarised): 6.6 min on 16 vCPUs (AMD EPYC).", "phono3py and FourPhonon, phonon Boltzmann transport with three-phonon scattering and randomly sampled four-phonon processes, after a fit of force constants to given forces (11 atoms, 891 three-phonon q-points): 7.4 min on 16 vCPUs (Intel Xeon).", "Together these used 31 vCPU-hours."]}}